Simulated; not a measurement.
{"formula": "Sc2GeSe4", "space_group": "Fd-3m", "property": "point defect", "of": {"defect": "Se on Ge's site"}, "method": {"name": "HSE06 supercell at one k-point, with the atoms held where r²SCAN+rVV10 left them after a search in PBEsol, and corrected for its size", "program": "VASP 6.6.1, with our DFT code for the band gap and the permittivities, and pydefect 0.10.1 for the correction"}, "notes": ["Charges from +2 to 0 were calculated, in a supercell of 56 atoms whose images lie 11.3 Å apart. There, at one mean-value k-point, away from Γ, VASP relaxed eleven defect structures with PBEsol, and then, with r²SCAN+rVV10, the best at each charge that the defect held. A relaxation stops, often at its first step in the second functional, once it is predicted to gain under 4 meV more in the first or 8 meV in the second, and that gain is counted. One that runs out of steps may have up to 50 meV left. The size correction (after Kumagai and Oba) uses a static permittivity of 21.", "Only the nearest neighbours are listed, so longer bonds may be left out."], "caution": "Some of these results are doubtful; see the notes after them.", "structure": {"origin_choice": 2, "cell": {"a": 11.253}, "sites": [["Sc", "16c", 0, 0, 0], ["Ge", "8b", 0.375, 0.375, 0.375], ["Se", "32e", 0.2402, 0.2402, 0.2402]], "relaxed_in": "r²SCAN+rVV10", "starting_structure": "a calculated one from the Open Quantum Materials Database"}, "values": {"host_band_gap_eV": 1.25}, "ground_state": {"method": "r²SCAN+rVV10", "program": "our DFT code", "energy_above_hull_meV_per_atom": 88, "magnetic_order": "none"}, "notes_on_the_results": {"notes": ["VASP then ran HSE06 on two of the defect's structures and on the perfect cell, with the atoms held. Those are the states that were stable in r²SCAN or might become so, and the hybrid hasn't tested any other charge. The valence-band top is the perfect cell's highest level, moved by r²SCAN's step from its k-point to the true top, and the gap of 1.2 eV is HSE06's by our DFT code.", "As the Fermi level rises through the gap, the defect's charge seems to go from +2 to 0. (+2/0) isn't settled: at a charge of +1, not every starting structure settled in the search for a distortion that traps its electron. Whatever that state's energy, the charges +2 and 0 cross 0.09 eV above the valence-band top and 1.16 eV below the conduction-band bottom. The charge of 0 may not be stable at all, since the state at a charge of +1 may lie lower. No negative state was found to be stable in the gap.", "Counting from the valence-band top, the study from r²SCAN+rVV10's energies, in the same gap, has no level in the gap.", "At a charge of +2, it has 3 Se at 2.53 to 2.56 Å, where Ge had 4 Se at 2.63 Å (of which 1 Se is now 3.56 Å away), and lies 0.8 Å off the site. At a charge of 0, it has 3 Se at 2.53 Å, where Ge had 4 Se at 2.63 Å (of which 1 Se is now 3.57 Å away), and lies 0.9 Å off the site.", "No run was made at a negative charge, since the search stops where PBEsol shows no level of the defect's own for more electrons, so such a state isn't ruled out. Not every starting structure settled in the search for a distortion that traps an electron at a charge of +2, so a lower state at a charge of +1 may have been missed.", "The remaining notes are on the crystal's structure and ground state.", "Another structure of this formula, one built by analogy in space group Pnma, lies 16 meV per atom below the crystal.", "At its size, the gap in r²SCAN+rVV10 is typically 20 to 40% too narrow, by our tests, and can be under half the real one."], "on_the_method": {"known_error": "This sort of defect wasn't checked systematically, but donors' levels deeper than 0.1 eV were 0.3 eV from measured ones on average, and anion vacancies' 0.5 eV."}}, "run_times": {"this_property": ["Our DFT code, r²SCAN single point, 2 runs (14 atoms): 8 s (3×3×3 k-mesh) and 10 s (5×5×5 k-mesh) on 4 vCPUs (AMD EPYC).", "Our DFT code, r²SCAN single point with band energies, 3 runs (14 atoms, 4×4×4 k-mesh): from 12 s (bands at 15 k-points) to 16 s (bands at 33 k-points) on 4 vCPUs (AMD EPYC), summing to 42 s.", "Our DFT code, HSE06 single point with band energies (14 atoms, 4×4×4 k-mesh, bands at 2 k-points): 1.9 min on 16 vCPUs (AMD EPYC).", "Our DFT code, r²SCAN single point with band energies (14 atoms, 4×4×4 k-mesh, bands at 4 k-points): 9 s on 4 vCPUs (AMD EPYC).", "Our DFT code, r²SCAN DFPT Γ-point phonons, permittivity and Born charges with their ground state (14 atoms, 4×4×4 k-mesh, 6×6×6 k-mesh for the density and further k-points of its own for the field's response): 73 s on 16 vCPUs (AMD EPYC).", "pydefect, finite-size charge corrections, 8 runs: 2 s each on 4 vCPUs, summing to 16 s.", "Its runs, timed or not, include those on the perfect crystal, and the semilocal search for the defect's structures."]}}